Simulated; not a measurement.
{"formula": "YAmN2", "space_group": "R-3m", "property": "plasma frequency and Fermi velocity", "method": {"name": "r²SCAN", "program": "The DFT code and BoltzTraP2 26.3.1", "known_error": "In our tests on 28 metals, its plasma frequencies missed the measured ones by 13% in the median and were mostly too high, most of all in the magnets Fe and FeSn, at 1.7 and 2.6 times the measured."}, "notes": ["BoltzTraP2 interpolated the bands from 396 irreducible k-points. The sums over the Fermi surface are at 300 K, without spin–orbit coupling. The plasma frequency is Drude's, unscreened. All electrons are taken to have one mean free path λ, which isn't calculated. Correlations that make electrons heavier are left out.", "In reality an actinide's 5f bands are much changed by spin–orbit coupling and by correlation, which are left out, so these figures are only a rough guide wherever those bands reach the Fermi level.", "These are the figures of the magnetic order that is given, and can change much with that order.", "The remaining notes are on the crystal's structure and ground state.", "Nearly all the compounds of Am from which the hull is built are copies of like elements' compounds, so a missing competing phase is likelier than usual.", "A partly filled 5f shell has several states in r²SCAN, and a calculation can end in one that is up to 0.1 eV per atom above the lowest, with another gap and another ranking of the magnetic orders. In our tests, r²SCAN's volumes for metals with moments on americium ran from 4 to 15% too large. In our tests against measurement, r²SCAN bound trivalent americium too weakly, by about 0.8 eV for each Am atom, and tetravalent by 0.4. So it can make americium divalent where it really isn't.", "The ground state's moments on americium are the spins alone, without the orbital moments that spin–orbit coupling brings. In trivalent americium, the usual kind, the orbital moment cancels the spin, so americium may really have no moment.", "DFT can miss strong correlation in the 5f bands of americium, so the real states at the Fermi level may be quite different.", "r²SCAN can give a metal moments that are too large, or that the real one lacks, and can choose the wrong order."], "structure": {"cell": {"a": 3.495, "c": 17.14}, "sites": [["Y", "3a", 0, 0, 0], ["Am", "3b", 0, 0, 0.5], ["N", "6c", 0, 0, 0.2508]], "relaxed_in": "r²SCAN", "starting_structure": "a guess, made by putting other elements into another crystal's structure, with its cell estimated from like compounds, by learned potentials and a fit to DFT's volumes"}, "values": {"plasma_frequency_eV": 2.64, "rms_fermi_velocity_1e5_m_per_s": 2.89, "resistivity_times_mean_free_path_1e-16_ohm_m2": 21.1, "lowest_plasma_frequency_eV": 1.75, "highest_plasma_frequency_eV": 2.99, "resistivity_times_mean_free_path_along_best_axis_1e-16_ohm_m2": 16.4, "resistivity_times_mean_free_path_along_worst_axis_1e-16_ohm_m2": 50.4, "spin_polarisation_of_current_percent": 99}, "ground_state": {"method": "r²SCAN", "program": "dft", "energy_above_hull_meV_per_atom": 29, "magnetic_order": "ferromagnetic"}, "notes_on_the_results": {"notes": ["The plasma frequency is 2.99 eV in the ab plane and 1.75 along c, with a root mean square of 2.64.", "The resistivity times λ is 16.4 × 10⁻¹⁶ Ω m² in the ab plane and 50.4 along c, with a harmonic mean of 21.1.", "The mean plasma frequency is 2.63 eV for the majority spin and 0.19 eV for the minority spin, which add in squares. In these sums the two spins have 0.48 and 0.00 states per eV and atom. With one relaxation time, the current's spin polarisation is 99%, in favour of the majority spin.", "The remaining notes are on the crystal's structure and ground state.", "Spin–orbit coupling takes the ground state's density of states at the Fermi level from 0.49 to 0.63 per eV per atom."]}, "run_times": {"this_property": ["r²SCAN single point with band energies, 3 runs (4 atoms, 4,096 k-points, spin-polarised): from 25 s (bands at 132 k-points) to 31 s (bands at 396 k-points) on 16 vCPUs (Intel Xeon), summing to 84 s.", "BoltzTraP2, band interpolation and Boltzmann transport, 2 runs (4 atoms, 5 bands): 4 s (132 irreducible k-points) and 5 s (396 irreducible k-points) on 4 vCPUs (AMD EPYC).", "Together these used 23 vCPU-minutes."]}}